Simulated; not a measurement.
{"formula": "CaLaNi", "space_group": "Cmcm", "property": "plasma frequency and Fermi velocity", "method": {"name": "r²SCAN", "program": "The DFT code and BoltzTraP2 26.3.1", "known_error": "In our tests on 28 metals, its plasma frequencies missed the measured ones by 13% in the median and were mostly too high, most of all in the magnets Fe and FeSn, at 1.7 and 2.6 times the measured."}, "notes": ["BoltzTraP2 interpolated the bands from 3934 irreducible k-points. The sums over the Fermi surface are at 300 K, without spin–orbit coupling. The plasma frequency is Drude's, unscreened. All electrons are taken to have one mean free path λ, which isn't calculated. Correlations that make electrons heavier are left out."], "values": {"plasma_frequency_eV": 3.34, "rms_fermi_velocity_1e5_m_per_s": 3.8, "resistivity_times_mean_free_path_1e-16_ohm_m2": 17.8, "lowest_plasma_frequency_eV": 2.67, "highest_plasma_frequency_eV": 4.06, "resistivity_times_mean_free_path_along_best_axis_1e-16_ohm_m2": 12.7, "resistivity_times_mean_free_path_along_worst_axis_1e-16_ohm_m2": 24.9}, "structure": {"cell": {"a": 3.889, "b": 22.058, "c": 4.125}, "sites": [["Ca", "4c", 0, 0.189, 0.25], ["La", "4c", 0, 0.4321, 0.25], ["Ni", "4c", 0, 0.0378, 0.25]], "relaxed_in": "r²SCAN", "starting_structure": "a calculated one from the Alexandria database"}, "ground_state": {"method": "r²SCAN", "program": "dft", "energy_above_hull_meV_per_atom": 1, "magnetic_order": "none"}, "notes_on_the_results": {"notes": ["The plasma frequency is 4.06 eV along c, 3.14 along a and 2.67 along b, with a root mean square of 3.34. On their own k-mesh, these sums have 0.87 states per eV and atom at the Fermi level.", "The resistivity times λ is 12.7 × 10⁻¹⁶ Ω m² along c, 20.2 along a and 24.9 along b, with a harmonic mean of 17.8."]}, "run_times": {"this_property": ["r²SCAN single point with band energies (6 atoms, 240 k-points, bands at 96 k-points): 28 s on 4 vCPUs (AMD EPYC).", "r²SCAN single point with band energies, 9 runs (6 atoms, 240 k-points): from 14 s (bands at 238 k-points) to 45 s (bands at 1,967 k-points) on 16 vCPUs (AMD EPYC), summing to 3.6 min.", "BoltzTraP2, band interpolation and Boltzmann transport, 4 runs (6 atoms, 6 bands): from 3 s (96 irreducible k-points) to 12 s (1,440 irreducible k-points) on 4 vCPUs (AMD EPYC), summing to 22 s.", "BoltzTraP2, band interpolation and Boltzmann transport (6 atoms, 6 bands, 3,934 irreducible k-points): 46 s on 32 vCPUs (Intel Xeon).", "Together these used 85 vCPU-minutes."]}}